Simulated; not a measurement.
{"material": "amorphous SiO₂/largely crystalline HfO₂ with an oxide layer of 75% Ce and 25% Sc", "family": "dipole layers between amorphous silica and largely crystalline hafnia", "design": {"dopant": "Ce", "codopant": "Sc", "share": 25}, "added_cations_1e14_per_cm2": {"Ce": 5.44, "Sc": 1.81}, "method": "Learned potentials made this structure. NEP89 quenched the two films, and PET-MAD relaxed them, and then, with every mass set to 25 u, melted the middle of the stack at 5000 K, held it at 3200 K for 4.5 ps, cooled it to 1400 K in 9 ps and then to 100 K, and relaxed it. r²SCAN at 500 eV (PAW, Γ point, dipole correction) then relaxed it for up to 12 steps, towards 0.12 eV/Å. Atoms tagged 0 stayed where the potentials put them, and those tagged 2 moved as one body. The undoped stacks' and crystalline oxides' values were calculated beforehand in the DFT code, with the same PAW files. A threshold shift is the vacuum step of a blank, which is the same stack with a layer of HfO₂, less this stack's.", "check_against_measurements": "This method missed its check: for six elements, differences between mean shifts were 0.32 V off, where 0.25 was allowed and predicting no change gives 0.44. That supports a large change's direction, and not its size. The other quantities are unchecked. No measured shift was compared for Ce. Measured with Sc alone, in other stacks: −0.05 V for a whole film of its oxide, with fixed charge taken out (Adachi et al., ECS Transactions 11(4), 157, 2007).", "limits": "There is no silicon channel, gate metal or fixed charge, and the layer was put at the interface by hand. The potentials have no explicit long-range electrostatics. PET-MAD's energies favour large dipoles more than r²SCAN's do, so it probably exaggerates differences between layers. The slab's free faces can set its gap. The melt's height is fixed by an assumed volume for each oxide, which the added thickness mostly repeats.", "note": "This is one small glass. Its step scatters from glass to glass by 0.6 to 1.2 V, depending on the layer, so only the mean of many is a prediction. A state's shares are as the DFT code divides it among the atoms, and another division would give other shares.", "zero_of_the_shifts": "The blank only adds HfO₂ to HfO₂, which should shift nothing, yet its vacuum step lies 0.26 ± 0.05 V from that of the stack with no layer, for an unknown cause. So the zero of these shifts is unsure by about that much, and those from the blank were mostly more negative than the measured ones.", "threshold_shift_of_all_cells_V": {"mean": -0.376, "standard_error": 0.057, "cells": 125, "mean_from_the_stack_with_no_layer": -0.111}, "r2SCAN": {"vacuum_step_hafnia_less_silica_eV": -0.881, "slab_gap_eV": 1.23, "highest_filled_state_shares": {"Si": 0.0, "O": 0.92, "Hf": 0.03, "Ce": 0.05, "Sc": 0.0}, "lowest_empty_state_shares": {"Si": 0.0, "O": 0.04, "Hf": 0.0, "Ce": 0.95, "Sc": 0.0}, "threshold_shift_V": -0.647, "largest_force_left_eV_per_angstrom": 0.328, "dopants": {"Ce": {"effective_coordination_number": 4.59, "oxygen_bond_angstrom": 2.205, "share_of_its_oxygens_on_Si": 0.36, "share_of_its_oxygens_on_Hf": 0.68}, "Sc": {"effective_coordination_number": 5.8, "oxygen_bond_angstrom": 2.127, "share_of_its_oxygens_on_Si": 0.55, "share_of_its_oxygens_on_Hf": 0.45}}, "Si_O_Si_bridges": 41, "oxygens_on_one_Si": 14, "O_O_bonds": 0}, "structure_from_the_learned_potentials": {"cell_angstrom": [10.5, 10.5, 29.0], "elements": "Si O O O O O O O O O Si O Si O O Si Si Si O O O O Si O O O O O Si O O Si O O O Si Si O O O O O O O O Si O Si O O Si Si Si O Si Si Si Si O O Si O O Si O O O Si O O Si O O O Hf Hf Hf O O Hf Hf O O O O Hf O O O Hf O O Hf O O O Hf O O Hf Hf Hf O Hf O O O O Hf O Hf O O O Hf Hf O O O O Hf O Hf O Hf O O O O Hf O O O O O O O Hf O O O O Hf Hf Ce Ce Sc O O O O O Ce O Ce O O O Sc O O O O O Ce Ce O", "tags": "10111111100010110000100100100100111111000100100010111111100011001100011121121111111122221112121212122121122122222111212221212212122211211121122211111111111111111111111", "positions_angstrom": [[6.385, 3.925, 15.108], [1.604, 3.578, 8.475], [8.919, 1.617, 9.561], [0.024, 3.254, 10.569], [3.99, 5.325, 13.369], [8.095, 9.633, 9.683], [8.212, 8.967, 12.782], [4.233, 6.34, 10.76], [5.357, 9.593, 10.548], [5.848, 6.997, 8.838], [1.526, 3.075, 6.942], [8.261, 9.441, 5.21], [9.189, 2.462, 10.899], [1.726, 1.472, 6.876], [0.273, 9.651, 12.479], [10.168, 6.877, 10.098], [8.939, 3.014, 5.857], [4.393, 4.19, 6.884], [9.164, 0.213, 7.334], [5.529, 4.785, 5.825], [3.867, 1.346, 10.004], [5.599, 0.946, 6.039], [9.341, 0.075, 5.716], [1.823, 1.215, 11.696], [7.541, 5.536, 7.395], [2.897, 3.779, 6.278], [8.598, 1.424, 14.687], [0.413, 10.182, 5.454], [8.28, 0.438, 8.654], [4.426, 7.904, 12.983], [4.138, 5.215, 8.116], [7.196, 8.347, 5.843], [0.617, 5.568, 9.941], [9.452, 4.721, 13.076], [9.678, 1.553, 12.17], [0.554, 0.74, 12.591], [1.98, 8.58, 8.957], [6.745, 2.75, 16.202], [1.435, 9.415, 7.694], [3.192, 10.084, 5.806], [8.231, 4.339, 5.153], [0.755, 1.197, 14.12], [5.116, 2.912, 7.579], [6.744, 0.899, 8.369], [8.602, 6.797, 9.458], [7.1, 5.345, 5.835], [7.702, 2.66, 6.88], [7.386, 6.855, 8.339], [2.773, 9.543, 9.971], [7.171, 6.848, 5.155], [1.226, 4.052, 9.952], [4.281, 6.466, 9.141], [3.093, 2.115, 11.216], [4.866, 3.178, 14.7], [4.2, 10.286, 9.647], [7.933, 4.703, 12.451], [9.755, 8.437, 12.844], [1.708, 10.411, 6.438], [7.702, 8.119, 7.372], [9.097, 1.572, 5.065], [4.624, 1.74, 13.832], [2.062, 6.677, 12.283], [4.488, 10.1, 8.035], [6.295, 1.896, 7.177], [0.555, 8.044, 9.477], [4.227, 2.278, 12.367], [5.653, 8.899, 5.86], [4.717, 10.113, 6.426], [10.487, 3.394, 6.368], [2.556, 3.616, 10.805], [3.666, 6.554, 12.348], [3.079, 7.422, 8.602], [4.678, 6.02, 23.935], [1.393, 6.086, 20.378], [5.08, 6.116, 17.65], [6.117, 9.523, 22.408], [2.123, 0.772, 19.694], [3.883, 7.857, 16.603], [1.846, 6.167, 15.19], [7.407, 0.867, 19.696], [10.284, 9.2, 18.578], [3.504, 9.784, 19.594], [9.464, 4.5, 15.959], [1.714, 7.996, 18.355], [2.237, 6.022, 23.884], [0.867, 2.522, 22.403], [9.929, 9.521, 23.935], [5.002, 0.772, 22.117], [1.025, 2.548, 20.234], [2.982, 4.48, 14.891], [2.038, 9.386, 15.333], [10.251, 7.772, 22.12], [4.82, 9.606, 17.996], [5.004, 7.771, 22.121], [10.187, 8.05, 16.858], [10.253, 4.272, 22.119], [1.819, 0.945, 15.911], [2.237, 2.522, 23.876], [6.498, 5.966, 20.358], [8.783, 4.27, 23.512], [6.12, 2.521, 22.413], [7.266, 4.14, 19.758], [9.929, 6.021, 23.935], [7.173, 7.729, 19.739], [5.814, 0.685, 14.118], [5.003, 4.27, 22.121], [2.278, 0.769, 21.921], [3.639, 5.735, 19.233], [0.868, 6.022, 22.409], [2.237, 9.525, 23.881], [3.53, 4.269, 23.509], [7.488, 2.524, 23.891], [7.531, 4.267, 21.928], [6.059, 0.779, 18.138], [2.252, 4.321, 19.778], [1.682, 7.752, 16.328], [7.53, 0.777, 21.928], [8.589, 2.526, 19.51], [7.53, 7.771, 21.927], [4.678, 9.521, 23.932], [3.531, 0.77, 23.506], [0.1, 2.116, 16.288], [6.117, 6.02, 22.411], [5.813, 4.315, 18.377], [3.532, 7.77, 23.51], [7.487, 9.525, 23.881], [6.486, 9.565, 20.218], [2.28, 4.273, 21.922], [0.851, 9.693, 20.291], [8.782, 7.771, 23.511], [9.931, 2.52, 23.932], [10.251, 0.771, 22.117], [9.887, 7.261, 11.65], [5.996, 9.395, 16.181], [4.678, 2.519, 23.935], [6.214, 2.455, 20.322], [8.665, 4.946, 18.508], [2.878, 7.558, 19.858], [7.488, 6.022, 23.883], [3.347, 2.496, 19.188], [1.175, 4.45, 18.151], [2.28, 7.771, 21.926], [0.868, 9.522, 22.407], [8.783, 0.771, 23.511], [7.46, 0.562, 15.903], [8.642, 6.216, 16.673], [10.043, 3.004, 14.455], [4.907, 7.78, 19.008], [9.074, 7.907, 19.443], [6.975, 7.106, 17.767], [7.294, 6.097, 11.942], [10.139, 7.573, 14.147], [10.102, 3.178, 18.011], [1.28, 3.972, 13.979], [4.326, 9.256, 14.718], [7.136, 3.954, 13.698], [1.14, 0.398, 17.954], [2.737, 2.708, 16.121], [0.615, 5.918, 13.399], [8.007, 3.495, 11.297], [3.37, 0.841, 14.342], [3.679, 0.373, 16.966], [3.897, 4.863, 16.666], [6.426, 5.374, 15.848], [7.007, 8.343, 11.142], [4.562, 2.648, 17.442], [8.713, 0.002, 18.336]]}, "structure_after_r2SCAN": {"cell_angstrom": [10.5, 10.5, 29.0], "elements": "Si O O O O O O O O O Si O Si O O Si Si Si O O O O Si O O O O O Si O O Si O O O Si Si O O O O O O O O Si O Si O O Si Si Si O Si Si Si Si O O Si O O Si O O O Si O O Si O O O Hf Hf Hf O O Hf Hf O O O O Hf O O O Hf O O Hf O O O Hf O O Hf Hf Hf O Hf O O O O Hf O Hf O O O Hf Hf O O O O Hf O Hf O Hf O O O O Hf O O O O O O O Hf O O O O Hf Hf Ce Ce Sc O O O O O Ce O Ce O O O Sc O O O O O Ce Ce O", "tags": "10111111100010110000100100100100111111000100100010111111100011001100011121121111111122221112121212122121122122222111212221212212122211211121122211111111111111111111111", "positions_angstrom": [[6.228, 4.094, 14.862], [1.604, 3.578, 8.475], [8.929, 1.646, 9.509], [-0.088, 3.424, 10.464], [3.912, 5.426, 13.264], [8.103, 9.648, 9.686], [8.154, 8.964, 12.82], [4.184, 6.318, 10.682], [5.335, 9.734, 10.533], [5.848, 6.997, 8.838], [1.526, 3.075, 6.942], [8.261, 9.441, 5.21], [9.09, 2.613, 10.769], [1.726, 1.472, 6.876], [0.123, 9.841, 12.228], [10.145, 6.969, 10.072], [8.939, 3.014, 5.857], [4.393, 4.19, 6.884], [9.164, 0.213, 7.334], [5.529, 4.785, 5.825], [3.795, 1.432, 9.913], [5.599, 0.946, 6.039], [9.341, 0.075, 5.716], [1.675, 1.322, 11.481], [7.541, 5.536, 7.395], [2.897, 3.779, 6.278], [8.549, 1.475, 14.626], [0.413, 10.182, 5.454], [8.28, 0.438, 8.654], [4.438, 7.98, 12.755], [4.138, 5.215, 8.116], [7.196, 8.347, 5.843], [0.623, 5.685, 9.89], [9.253, 4.909, 12.861], [9.555, 1.79, 12.113], [0.431, 0.911, 12.428], [1.986, 8.611, 8.964], [6.699, 3.014, 15.995], [1.435, 9.415, 7.694], [3.192, 10.084, 5.806], [8.231, 4.339, 5.153], [0.695, 1.321, 13.941], [5.116, 2.912, 7.579], [6.744, 0.899, 8.369], [8.612, 6.821, 9.434], [7.1, 5.345, 5.835], [7.702, 2.66, 6.88], [7.386, 6.855, 8.339], [2.779, 9.574, 9.977], [7.171, 6.848, 5.155], [1.181, 4.153, 9.902], [4.272, 6.487, 9.089], [2.99, 2.202, 11.105], [4.738, 3.293, 14.58], [4.164, 10.369, 9.616], [7.759, 4.813, 12.229], [9.73, 8.603, 12.744], [1.708, 10.411, 6.438], [7.702, 8.119, 7.372], [9.097, 1.572, 5.065], [4.535, 1.832, 13.77], [2.02, 6.816, 12.172], [4.488, 10.1, 8.035], [6.295, 1.896, 7.177], [0.548, 8.148, 9.515], [4.049, 2.309, 12.314], [5.653, 8.899, 5.86], [4.717, 10.113, 6.426], [10.487, 3.394, 6.368], [2.493, 3.727, 10.771], [3.619, 6.625, 12.225], [3.071, 7.454, 8.569], [4.348, 6.42, 23.573], [1.049, 6.504, 19.998], [4.753, 6.472, 17.302], [5.786, 9.923, 22.047], [1.918, 1.163, 19.31], [3.58, 7.68, 15.921], [1.492, 6.168, 15.012], [7.231, 1.298, 19.421], [10.023, 9.536, 18.256], [3.185, 10.044, 19.605], [9.149, 4.677, 15.638], [1.451, 8.383, 17.89], [1.906, 6.422, 23.522], [0.536, 2.922, 22.041], [9.598, 9.922, 23.573], [4.672, 1.173, 21.755], [0.712, 2.895, 19.846], [2.742, 4.608, 14.696], [1.891, 9.611, 15.253], [9.921, 8.172, 21.759], [4.621, 10.161, 18.126], [4.673, 8.171, 21.76], [9.772, 8.297, 16.58], [9.922, 4.673, 21.757], [1.639, 1.181, 15.792], [1.906, 2.922, 23.515], [6.193, 6.365, 19.995], [8.452, 4.67, 23.15], [5.789, 2.922, 22.052], [7.019, 4.544, 19.442], [9.598, 6.421, 23.573], [6.878, 8.107, 19.374], [5.784, 0.824, 13.891], [4.672, 4.671, 21.759], [1.948, 1.17, 21.56], [3.34, 6.127, 18.898], [0.537, 6.423, 22.047], [1.906, 9.926, 23.52], [3.2, 4.669, 23.148], [7.157, 2.924, 23.529], [7.2, 4.667, 21.566], [5.895, 1.273, 17.879], [1.952, 4.73, 19.44], [1.174, 7.923, 15.89], [7.2, 1.177, 21.566], [8.362, 2.921, 19.263], [7.199, 8.172, 21.565], [4.347, 9.921, 23.571], [3.2, 1.17, 23.145], [0.026, 2.484, 15.98], [5.786, 6.42, 22.049], [5.633, 4.721, 18.034], [3.201, 8.17, 23.149], [7.157, 9.925, 23.52], [6.104, 9.978, 19.791], [1.95, 4.673, 21.561], [0.564, 10.035, 19.939], [8.451, 8.171, 23.149], [9.6, 2.92, 23.57], [9.921, 1.171, 21.755], [9.831, 7.351, 11.626], [5.412, 9.765, 16.222], [4.347, 2.919, 23.574], [5.95, 2.857, 19.964], [8.457, 5.293, 18.21], [2.513, 7.958, 19.5], [7.157, 6.423, 23.522], [3.11, 2.974, 19.06], [0.886, 4.808, 17.8], [1.949, 8.171, 21.565], [0.537, 9.922, 22.045], [8.452, 1.171, 23.15], [7.191, 0.788, 15.76], [8.297, 6.381, 16.354], [9.856, 3.125, 14.188], [4.542, 8.188, 18.547], [8.757, 8.35, 19.187], [6.694, 7.403, 17.429], [7.113, 6.212, 11.746], [10.335, 7.858, 14.041], [9.873, 3.441, 17.714], [1.115, 4.076, 13.623], [4.097, 9.22, 14.555], [6.934, 4.04, 13.422], [0.714, 0.766, 17.699], [2.554, 2.932, 15.883], [0.492, 6.005, 13.16], [7.865, 3.631, 11.056], [3.365, 0.951, 14.466], [3.212, 0.932, 17.403], [3.672, 5.021, 16.46], [6.199, 5.593, 15.48], [6.917, 8.428, 11.133], [4.357, 3.032, 17.287], [8.444, 0.387, 17.996]]}, "run_times": ["melt and quench of 2 cells with the learned potential PET-MAD, 64 runs (167 atoms): 2,553 to 7,236 s each on 4 vCPUs (AMD EPYC, Intel Xeon).", "r²SCAN relaxation, 128 runs (167 atoms): 514 to 8,829 s each on 16 vCPUs (AMD EPYC, Intel Xeon).", "HSE06 single point, 4 runs (167 atoms): 463 to 1,348 s each on 16 vCPUs (AMD EPYC, Intel Xeon)."]}